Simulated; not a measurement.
{"formula": "Mg2PoS", "space_group": "I-42d", "property": "refractive index and optical absorption", "method": {"name": "r²SCAN with spin–orbit coupling, by independent particles, with the shift that would give HSE06's gap without the coupling, and without excitons, local fields or phonons", "program": "dft", "known_error": "In our tests it missed 15 measured gaps of compounds of Tl, Pb or Bi by 0.4 eV on average, mostly too low, and eight refractive indices were 4% too high."}, "notes": ["Each transition is smeared by 0.1 eV, which limits how well an onset is placed.", "The remaining notes are on the crystal's structure and ground state.", "Nearly all the compounds of Po from which the hull is built are copies of like elements' compounds, so a missing competing phase is likelier than usual.", "Without spin–orbit coupling, the gap in r²SCAN+rVV10 of a compound of Pb, Bi or Po can be far wider than the real one, as it is in PbTe and Bi₂Te₃.", "With spin–orbit coupling a gap in r²SCAN+rVV10 is usually too narrow, so it needn't be nearer the real one than the gap without."], "caution": "Some of these results are doubtful; see the notes after them.", "values": {"refractive_index_at_long_wavelengths": 2.33, "electronic_permittivity": 5.45, "refractive_index_at_589_nm": 2.58, "refractive_index_at_589_nm_by_polarisation": {"across c": 2.56, "along c": 2.61}, "birefringence_at_long_wavelengths": 0.004, "birefringence_at_589_nm": 0.051, "abbe_number": null, "onset_of_direct_absorption_at_1_per_μm_eV": 2.15, "onset_above_band_gap_eV": 0.14, "onset_of_direct_absorption_at_10_per_μm_eV": 3.3, "direct_absorption_at_589_nm_per_μm": 0.78, "efficiency_of_an_ideal_solar_cell_0.5_μm_thick_by_direct_absorption_percent": 18.5}, "structure": {"cell": {"a": 6.154, "c": 12.069}, "sites": [["Mg", "8d", 0.3035, 0.25, 0.125], ["Po", "4a", 0, 0, 0], ["S", "4b", 0, 0, 0.5]], "relaxed_in": "r²SCAN+rVV10", "starting_structure": "a guess, made by putting other elements into another crystal's structure, with its cell estimated from like compounds, by learned potentials and a fit to DFT's volumes"}, "ground_state": {"method": "r²SCAN+rVV10", "program": "dft", "energy_above_hull_meV_per_atom": 67, "magnetic_order": "none"}, "notes_on_the_results": {"notes": ["Every transition is moved up by 0.16 eV, which without the coupling would make the least direct gap 2.41 eV, as in HSE06. The coupling narrows r²SCAN's least direct gap by 0.39 eV, to 1.86 eV, which the shift makes 2.02 eV. It narrows r²SCAN's band gap by 0.39 eV, and the same change turns the 2.40 eV in HSE06 into 2.02 eV.", "Some polarisation reaches 1 per μm at 2.05 eV, and at 2.30 eV all of them do, a spread of 0.25 eV. By axis, it is first reached at 2.30 eV across c and 2.05 eV along c.", "Up to 9 eV, the mean ε₂, smoothed by 0.1 eV, has peaks of 7.7 at 4.9 eV and 7.8 at 6.6 eV.", "Light of 589 nm lies above the direct gap, so the index there is the real part of a complex one, which we haven't tested and which can change fast with the wavelength. The mean index rises by 0.1585 from 656 to 486 nm, for an Abbe number of 10.0, which doesn't count, since the crystal absorbs at or near those wavelengths.", "Sunlight (AM1.5G) offers 14.2 mA/cm² above the band gap of 2.02 eV, of which a film 500 nm thick on a mirror, with no reflection at its front, absorbs 11.8. With only the radiative loss of a perfect absorber with that gap, a film's efficiency would be 18.5%.", "Without the coupling, by the same functional and shift, absorption would reach 1 per μm at 2.56 eV, which is 0.16 eV above its band gap of 2.40 eV; the spread between polarisations would be 0.40 eV; the index at 589 nm would be 2.48; a film's efficiency would be 11.0%."]}, "run_times": {"this_property": ["r²SCAN single point, 2 runs (8 atoms): 6 s (36 k-points) and 12 s (200 k-points) on 4 vCPUs (Intel Xeon).", "r²SCAN single point with band energies, 2 runs (8 atoms, 36 k-points): 10 s (bands at 11 k-points) and 19 s (bands at 49 k-points) on 4 vCPUs (Intel Xeon).", "HSE06 single point with band energies (8 atoms, 75 k-points, bands at 5 k-points): 65 s on 16 vCPUs (Intel Xeon).", "r²SCAN+SOC single point with band energies (8 atoms, 36 k-points, with a search for the band edges over many further k-points): 75 s on 16 vCPUs (Intel Xeon).", "r²SCAN+SOC single point with independent-particle optics (8 atoms, 75 k-points, 9,375-point k-mesh for the optics, 82 empty bands): 24 min on 32 vCPUs (Intel Xeon).", "r²SCAN single point with independent-particle optics (8 atoms, 75 k-points, 9,375-point k-mesh for the optics, 41 empty bands): 6.4 min on 16 vCPUs (Intel Xeon).", "r²SCAN single point with independent-particle optics (8 atoms, 75 k-points, 41 empty bands, k·p interpolation between the k-points): 2.0 min on 4 vCPUs (Intel Xeon).", "Together these used 15 vCPU-hours."]}}